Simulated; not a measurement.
{"property": "capture of carriers at a defect's level", "host": "4H-SiC", "formula": "SiC", "space_group": "P6_3mc", "defect": "As on a site of Si next to Cl on a site of C", "symbol": "As_Si–Cl_C", "level": "(+2/+1)", "lies_on": "the hexagonal site of C and the hexagonal site of Si", "method": "Every value is calculated by DFT, and not measured, in our plane-wave PAW DFT code. Each is under its method's name: the screened hybrid HSE06; DD-r²SCAN, which is r²SCAN with a share of 1/ε∞ = 0.151 of unscreened exact exchange; the middle-range hybrid HISS; or plain r²SCAN, whose gap is too narrow. The cell has 160 sites, on r²SCAN's lattice, with a shifted 2×2×2 k-mesh and smooth cutoffs centred on 390 eV (HSE06, DD-r²SCAN, HISS and r²SCAN). Each charge's start came from a search of many sites, shapes and spins in r²SCAN and HSE06, on an earlier build. HSE06 relaxed those starts. To find two states that a downhill path joins, one charge's structure is then given the other charge and relaxed. Each method relaxed both states at those spins, and followed each along the line through the minima, with closed shells kept unpolarised. Lower electronic states were searched for at both minima's structures, and not at the other points. The points take a looser SCF tolerance than the default, which moved a test's energy by under 0.2 meV. Where the carrier leaves its orbital on the defect, the difference of the two curves is extended as a straight line. Levels have Kumagai and Oba's correction (Phys. Rev. B 89, 195205), and count from that method's own band edges. The ions beyond the cell are added, as a second vibration that a point charge displaces, to the relaxation energies, Huang–Rhys factors, light, barriers and cross-sections. Cross-sections follow Alkauskas, Yan and Van de Walle (Phys. Rev. B 90, 075202), on each method's anharmonic curves. All take HSE06's electron–phonon coupling with the bands within 26 meV of the edge, uncorrected for the cell's charge, and a point charge's Sommerfeld factor at HSE06's harmonic mean mass. That analysis is by our own code. There is no spin–orbit coupling, dispersion term, vibrational entropy or narrowing of the gap by vibrations.", "lab_check": {"result": "This kind missed most of the marks that were set before it was compared with measurements. Only its levels passed. The figures are HSE06's, mostly for Si, Ge and GaN, and no gate oxide or silicon nitride was checked.", "levels": "Passed in HSE06 and DD-r²SCAN, and missed in the other two. 55 of 57 were found, and missed by 0.13 eV on average (10% of the gap), and by up to 0.67. DD-r²SCAN's missed by 0.13, HISS's by 0.18 and r²SCAN's by 0.28. Differences within a host missed by 0.14 eV, which is 90% of their mean size, though those over 0.2 eV had the right sign in 93% of pairs. The only three in oxides (Ga₂O₃ and ZnO) were all about 0.4 eV too shallow (34 to 71% of their depth). HSE06's gaps of GaN and AlN are 8% too narrow, and the other hybrids' 5 to 16% too wide. Oxides' gaps may be further off.", "relaxation_energies": "Missed. 20 were too large by 0.17 eV on average (53% of the measured mean), as an offset and not a factor, and the other hybrids' were larger still. In GaN about 0.07 eV of that comes from how the measured ones are defined. Changes within a host were good to 28%, and those over 0.1 eV had the right sign in 96% of pairs. Ten phonon energies were 37% too low, largely as they leave out the ions beyond the cell.", "light": "Missed. All 16 energies were too low, by 0.45 eV on average (17%; DD-r²SCAN's missed by 12% and HISS's by 11%) and by up to 1.3 in ZnO, though changes over 0.2 eV within a host all had the right sign. Ten widths in GaN were within 11% on average, but their order was unreliable.", "cross_sections": "Missed badly. 30 of 44 got a value. The 16 that release under three times their relaxation energy were off by a median factor of 10, and by up to 10⁵. The other 14 were off by a median factor of about 6,000, and by up to 10¹⁰ or more, nearly all too low, as were all 7 at attractive centres.", "barriers": "Missed. The cross-sections' own had a value for only 11, which missed by 0.02 eV on average, or as much as their size. Of the 16 classical barriers on the curves, 8 were under 0.1 eV, and the rest were 0.12 to 2.3 eV. So a high barrier or a small cross-section here doesn't show that the real capture is slow."}, "known_error": "A random sample, of 69 levels of 25 defects, was repeated in HSE06 in a cell about twice as large, at one k-point. In gaps over 2 eV the levels moved by 0.3% of the gap on average, the relaxation energies by 1.5% of their mean and the barriers by 5% of theirs. In narrower gaps those were 1.3%, 7% and 27%, the last mostly in a few cases. Cross-sections typically moved under twofold, but at worst by over 10⁵ (in Ge). By the later, fuller set of those repeats, about one in nine distances between the minima, and one in seven Huang–Rhys factors, moved by 10% or more. Searching 26 crossings in all coordinates changed their barriers by about 20% of their mean, and lowered 5 by over 0.1 eV. In a small cell, VASP's HSE06 repeated 172 sums of the two relaxation energies to 0.3% of their mean in the wider gaps, and to 0.5% in the narrower. In one more it ended in another electronic state, and was 55% higher. A barrier that rests on an extended curve is rough. Searching 61 defects again, with three times the random moves, found a lower state at 7 of their 183 stable charges (4%).", "definitions": "Q is the mass-weighted distance along the straight line from the higher charge's minimum (x = 0) to the lower's (x = 1). A charge's relaxation energy is its energy at the other's structure above its own minimum. Its phonon energy is from the cell's curvature along Q about that minimum, and its Huang–Rhys factor counts the phonons in its relaxation. A barrier on the curves is the least classical energy at which the two states meet, with the carrier at its band's edge. Tunnelling or a crossing off the line can make a real activation energy far lower, and a repulsive centre's field adds to it. Marcus's is (released − λ)²/4λ, for the mean relaxation energy λ, where the two are within twofold. A capture is inverted if it releases more than the final charge's relaxation energy. Light's energies are vertical ones, between the level and that band's edge. They're given where they lie in the gap and both charges keep the carrier on the defect, and don't show that it glows. A width is at half height, for a Gaussian. It takes one vibration along the line for all those in the cell, and so is narrower than they would give wherever soft and stiff ones both take part. A cross-section is for direct capture by many phonons alone, into one final structure, and is the coefficient over √(3kT/m), with the density-of-states mass. It leaves out capture through excited or hydrogen-like states, other vibrations, Auger capture and light, so a real one can be far larger. The carrier is taken to be in its band, though many oxides trap holes by themselves. A host's atom between the sites, with an empty site beside it, has sometimes just swung aside by about 1 Å, with its bonds whole. A small v is a vacancy.", "notes_with_values_in_HSE06_unless_they_name_another_method": ["Some of these results are doubtful; see the notes after them."], "band_gap_eV": {"HSE06": 3.14, "DD-r²SCAN": 3.5, "HISS": 3.68, "r²SCAN": 2.61}, "level_above_valence_band_eV": {"HSE06": 2.23, "DD-r²SCAN": 2.31, "HISS": 2.6, "r²SCAN": 1.75}, "distance_between_the_minima_u½Å": {"HSE06": 1.38, "DD-r²SCAN": 1.47, "HISS": 1.48, "r²SCAN": 1.38}, "longest_move_of_an_atom_Å": {"HSE06": 0.24, "DD-r²SCAN": 0.25, "HISS": 0.26, "r²SCAN": 0.24}, "part_of_each_relaxation_energy_from_ions_beyond_the_cell_eV": 0.09, "states": [{"charge": 2, "net_spin_μB": 0, "structure_in_HSE06": "One As lies 0.82 Å from a 4-fold site of Si, with 3 C at 1.91 Å and 3 Si at 2.51 Å. One Cl lies on a 4-fold site of C, with 3 Si at 2.23 to 2.24 Å and 1 As at 2.74 Å. Those two atoms are 2.74 Å apart.", "relaxation_energy_eV": {"HSE06": 0.64, "DD-r²SCAN": 0.74, "HISS": 0.77, "r²SCAN": 0.64}, "phonon_energy_meV": {"HSE06": 51, "DD-r²SCAN": 53, "HISS": 54, "r²SCAN": 52}, "Huang_Rhys_factor": {"HSE06": 11.0, "DD-r²SCAN": 13.0, "HISS": 14.0, "r²SCAN": 11.0}}, {"charge": 1, "net_spin_μB": 1, "structure_in_HSE06": "One As lies 0.81 Å from a 4-fold site of Si, with 3 C at 1.91 Å and 3 Si at 2.52 Å. One Cl lies on a 4-fold site of C, with 3 Si at 2.19 to 2.46 Å and 1 As at 2.75 Å. Those two atoms are 2.75 Å apart.", "relaxation_energy_eV": {"HSE06": 0.29, "DD-r²SCAN": 0.43, "HISS": 0.42, "r²SCAN": 0.32}, "phonon_energy_meV": {"HSE06": 43, "DD-r²SCAN": 47, "HISS": 49, "r²SCAN": 43}, "Huang_Rhys_factor": {"HSE06": 5.5, "DD-r²SCAN": 7.8, "HISS": 7.6, "r²SCAN": 6.1}}], "electron_capture": {"reaction": "As_Si–Cl_C(+2) + e⁻ → As_Si–Cl_C(+1)", "centre": "attractive", "energy_released_eV": {"HSE06": 0.91, "DD-r²SCAN": 1.19, "HISS": 1.08, "r²SCAN": 0.86}, "barrier_on_the_curves_eV": {"HSE06": "not found, as the level stops moving", "DD-r²SCAN": "not found, as the level stops moving", "HISS": "not found, as the level stops moving", "r²SCAN": "not found, as the level stops moving"}, "Marcus's_barrier_eV": {"DD-r²SCAN": 0.16, "HISS": 0.1}, "emitted_light_eV": {"HSE06": 0.61, "DD-r²SCAN": 0.76, "HISS": 0.66, "r²SCAN": 0.54}, "absorbed_light_that_frees_the_carrier_eV": {"HSE06": 1.55, "DD-r²SCAN": 1.93, "HISS": 1.86, "r²SCAN": 1.5}, "no_cross_section": "The curves give none."}, "hole_capture": {"reaction": "As_Si–Cl_C(+1) + h⁺ → As_Si–Cl_C(+2)", "centre": "repulsive", "energy_released_eV": {"HSE06": 2.23, "DD-r²SCAN": 2.31, "HISS": 2.6, "r²SCAN": 1.75}, "barrier_rests_on_an_extended_curve_in": "HSE06, DD-r²SCAN and HISS", "Marcus's_barrier_eV": {"DD-r²SCAN": 1.29, "HISS": 1.68}, "emitted_light_eV": {"HSE06": 1.59, "DD-r²SCAN": 1.57, "HISS": 1.82, "r²SCAN": 1.11}, "its_width_at_0_K_eV": {"HSE06": 0.47, "DD-r²SCAN": 0.49, "HISS": 0.5, "r²SCAN": 0.47}, "absorbed_light_that_frees_the_carrier_eV": {"HSE06": 2.53, "DD-r²SCAN": 2.74, "HISS": 3.02, "r²SCAN": 2.07}, "doubts_on_the_cross_section": "In HSE06 the capture releases over three times its relaxation energy, where one vibration gives far too little, and other routes usually take over.", "direct_multiphonon_cross_section_at_300_K_cm²": {"HSE06": "under 1e-24", "DD-r²SCAN": "under 1e-24", "HISS": "under 1e-24", "r²SCAN": 7.1e-23}, "in_HSE06": {"coupling_eV_per_u½Å": 0.0061, "coupling_taken_at": "As_Si–Cl_C(+2)", "Sommerfeld_factor_at_300_K": 0.0028}}, "agreement_between_methods": {"the_level_lies": {"in the gap's upper half": "HSE06, DD-r²SCAN, HISS and r²SCAN"}, "the_electron's_capture_is": {"inverted": "HSE06, DD-r²SCAN, HISS and r²SCAN"}, "the_hole's_capture_is": {"inverted": "HSE06, DD-r²SCAN, HISS and r²SCAN"}, "range_of_λ_among_the_hybrids_as_percent_of_its_mean": 24}, "atoms_in_HSE06": {"orbital_that_takes_the_carrier": "By Löwdin's projections at x = 0.5 and one k-point, which can make like atoms differ, it has 27% on Si1 (mostly p), and 25% on the half of the atoms that is furthest from the defect.", "bonds_and_near_distances_that_change_most_Å_from_+2_to_+1": ["Si1–Cl1 2.232 → 2.462", "Si5–Si1 2.849 → 2.637", "Si1–Si4 2.839 → 2.632", "Si1–Si6 2.846 → 2.643", "Si3–Cl1 2.236 → 2.191", "Si2–Cl1 2.232 → 2.191"], "columns": "atom | place at x = 0, in Å from the defect's middle | move to x = 1, in Å | moments at x = 0 and 1, in μB | Bader charges likewise", "nearest_atoms": ["As1 | 0.00 0.00 -1.37 | 0.00 0.00 0.01 | 0.00 0.00 | 0.71 0.71", "Cl1 | 0.00 0.00 1.37 | 0.00 0.00 0.02 | 0.00 0.02 | -0.90 -0.88", "C1 | 0.00 1.90 -1.21 | 0.00 0.00 0.00 | 0.00 0.00 | -2.38 -2.38", "C2 | 1.65 -0.95 -1.21 | 0.00 0.00 0.00 | 0.00 0.00 | -2.38 -2.39", "C3 | -1.65 -0.95 -1.21 | 0.00 0.00 0.00 | 0.00 0.00 | -2.38 -2.39", "Si1 | 0.00 2.11 2.10 | 0.00 0.22 0.08 | 0.00 0.25 | 2.85 2.46", "Si2 | 1.83 -1.05 2.10 | -0.03 0.01 -0.01 | 0.00 0.01 | 2.85 2.86", "Si3 | -1.83 -1.06 2.10 | 0.03 0.01 -0.01 | 0.00 0.01 | 2.85 2.86", "C4 | 0.00 1.79 3.90 | 0.00 -0.02 0.03 | 0.00 0.04 | -2.86 -2.91", "Si4 | -1.55 4.48 1.98 | 0.02 -0.02 0.01 | 0.00 0.07 | 2.86 2.84", "Si5 | 0.00 3.59 4.53 | 0.00 -0.01 -0.03 | 0.00 0.07 | 2.85 2.83", "Si6 | 1.56 4.49 1.98 | -0.02 -0.02 0.01 | 0.00 0.06 | 2.86 2.85"]}, "curves_in_HSE06": {"columns": "x | Q in u½Å | the cell's energy in eV above its own minimum, of As_Si–Cl_C(+2) | of As_Si–Cl_C(+1). Brackets mark a point that the curve leaves out, as one charge's electrons are changing their state there or before it, and a dash one that wasn't obtained.", "points": ["-1.80 | -2.48 | 2.648 | 2.794", "-1.39 | -1.91 | 1.437 | 1.631", "-0.96 | -1.32 | 0.629 | 0.862", "-0.49 | -0.68 | 0.155 | 0.407", "0.00 | 0.00 | 0.000 | 0.205", "0.25 | 0.34 | 0.036 | 0.146", "0.50 | 0.69 | 0.143 | 0.080", "0.75 | 1.03 | 0.315 | 0.023", "1.00 | 1.38 | 0.551 | 0.000", "1.63 | 2.25 | 1.431 | 0.204", "2.06 | 2.83 | 2.252 | 0.627", "2.53 | 3.48 | (3.315) | 1.418", "3.01 | 4.14 | (4.601) | 2.614"]}, "host_crystal": {"primitive_cell_Å": ["3.0779 0.0000 0.0000", "-1.5390 2.6655 0.0000", "0.0000 0.0000 10.0772"], "supercell_matrix": [[0, 4, 0], [2, -1, -1], [-5, -2, 0]], "nearest_image_Å": 12.3, "means_over_directions_in_r²SCAN": {"optical_permittivity": 6.64, "static_permittivity": 10.0, "mean_longitudinal_optical_phonon_meV": 121}, "masses_of_one_band_and_valley_in_HSE06": {"electron": {"density_of_states": 0.35, "harmonic_mean": 0.34}, "hole": {"density_of_states": 1.6, "harmonic_mean": 0.68}}}, "notes_on_the_results": {"notes_with_values_in_HSE06_unless_they_name_another_method": ["This As_Si–Cl_C(+2) lies 0.06 eV above the lowest that was found at that charge, which lies on the hexagonal site of Si and the quasi-cubic site of C. The level between the two charges' lowest states, which needs a change of site, is at 2.30 eV from the valence band's edge.", "In HSE06, DD-r²SCAN, HISS and r²SCAN the level stops moving along the line before it reaches the conduction band. An excited state, which an extended curve may follow, or other motions could still take it there, so this doesn't show that electrons are captured slowly.", "In HSE06, DD-r²SCAN, HISS and r²SCAN the carrier moves to other atoms on the way to the conduction band, and the curves follow it. Its first orbital might still reach the band.", "In HSE06, DD-r²SCAN, HISS and r²SCAN part of the carrier's orbital lies far from the defect's middle, so its values may depend on the cell's size."]}, "run_times": ["HSE06 relaxation and search for lower electronic states in our DFT code, 4 runs (160 atoms): 19 to 29 s each on one H100.", "HSE06 in our DFT code: both charges' relaxations, the points of both curves, and the searches for lower electronic states (160 atoms): 184 s on one H100.", "HSE06 relaxation of the perfect supercell, and band edges in the primitive cell, in our DFT code (160 atoms): 12 s on one H200.", "HSE06 electron–phonon couplings with the band edges in our DFT code (160 atoms): 101 s on one H100.", "DD-r²SCAN in our DFT code: both charges' relaxations, the points of both curves, and the searches for lower electronic states (160 atoms): 213 s on one H100.", "DD-r²SCAN relaxation of the perfect supercell, and band edges in the primitive cell, in our DFT code (160 atoms): 15 s on one H100.", "HISS in our DFT code: both charges' relaxations, the points of both curves, and the searches for lower electronic states (160 atoms): 229 s on one H100.", "HISS relaxation of the perfect supercell, and band edges in the primitive cell, in our DFT code (160 atoms): 33 s on one H200.", "r²SCAN in our DFT code: both charges' relaxations, the points of both curves, and the searches for lower electronic states (160 atoms): 923 s on 32 vCPUs (AMD EPYC 9755).", "r²SCAN relaxation of the perfect supercell, and band edges in the primitive cell, in our DFT code (160 atoms): 17 s on 32 vCPUs (AMD EPYC)."]}